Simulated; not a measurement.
{"material": "Al0.67Sc0.33N with Ti on 12.5% of the cation sites and compensating vacancies on 4.17% of the cation sites, stress-free", "series": ["Wurtzites with 6 Ti on cation sites and 2 cation vacancies, in a cell of 48 formula units, stress-free: the host changes", "Al0.67Sc0.33N with 6 X on cation sites and 2 cation vacancies, in a cell of 48 formula units, stress-free: the element X changes", "Al0.67Sc0.33N with 3n Ti on cation sites and n cation vacancies, in a cell of 48 formula units, stress-free: the number n changes"], "method": "Plane-wave PAW DFT in our DFT code, with static nuclei, in a neutral periodic cell of 48 formula units, Al24Sc16Ti6N48. Structures were searched with the learned potential PET-MAD, which also proposed the steps, and relaxed on r²SCAN+rVV10's forces at the k-point (¼, ¼, ¼). Values in r²SCAN, PBEsol and LDA are each relaxed again in that functional, on its own lattice, and HSE06's are single points on the r²SCAN+rVV10 structures. Energies, gaps and charges are taken on four k-points that include Γ, after a search for lower electronic states, which also tries spin in the main method, and in the others if the gap is narrow. A gap is between the last filled and the first empty level there, a defect's included. The smooth cutoff is centred at 570 eV, or 510 eV in HSE06. The cell's size and c/a are free, and it keeps its hexagonal or cubic shape. The cations are in one fixed quasi-random arrangement. Coordinations are Hoppe's effective ones, with their weighted bond lengths. PET-MAD tried each compensating vacancy or guest anion on each site in turn, separately in each stress-free phase. The layered structure is the wurtzite's own cell, relaxed with each column's mean buckling held at zero, so it needn't be a minimum. Rock salt and zinc blende have a quasi-random arrangement of their own. Two cells' levels are lined up by the mean electrostatic potential at their N atoms. There is no vibrational, surface or interface energy.", "known_errors": ["The checks against measurements give mean differences, for r²SCAN+rVV10 unless another method is named. Our marks were set beforehand. A value's is in brackets, and changes between compositions or stresses have to be within 50% of their size, with 80% going the right way.", "The lattice constant a, against AlScN and GaScN films: 0.8% off on 13 values (mark 1%); the changes are 31% off; 9 of 9 go the right way. This met our marks.", "The ratio c/a, against AlScN, AlBN, GaScN and ZnMgO films: 0.9% off on 20 values (mark 1.5%); the changes are 33% off; 12 of 12 go the right way. This met our marks.", "The HSE06 gap, against AlScN, AlBN, AlYN and ZnMgO films: 12% off on 13 values (mark 10%); the changes are 39% off; 7 of 8 go the right way. This missed our marks.", "The dopant's share past which rock salt is lower than wurtzite, against where it first appears in films: 33% off on 4 values (mark 25%). This missed our marks. It's 49% against 35 to 40% in AlScN, 37% against 58% in ZnMgO, and 19% against 30% in AlCrN.", "Other dopants weren't checked, nor the effects of vacancies or strain.", "VASP's r²SCAN+rVV10 differs by 1% on 7 energies (of 339 meV per formula unit on average).", "In undoped crystals, on 33 energies (of 350 meV per formula unit on average), the differences from the RPA are 3% for r²SCAN+rVV10, 5% for r²SCAN, 9% for PBEsol, 6% for LDA and 4% for HSE06.", "A doped cell's stress-free phases are searched twice, the second time harder. So a lower form may remain.", "Another quasi-random arrangement of the dopants changed 36 energies between phases by 5% on average, and 27 meV per formula unit at most."], "doubts": ["Some of these results are doubtful; see the notes after them."], "energy_over_the_wurtzite_phase_meV_per_formula_unit": {"layered hexagonal (held flat)": {"r²SCAN+rVV10": 12.1, "r²SCAN": 19.8, "HSE06": 11.3, "methods_agree_on_the_sign": "yes among these, but the wurtzite phase isn't kept in PBEsol and LDA"}, "rock salt": {"r²SCAN+rVV10": -2.8, "r²SCAN": 41.3, "HSE06": 18.7, "methods_agree_on_the_sign": "no among these, but the wurtzite phase isn't kept in PBEsol and LDA"}, "zinc blende": {"r²SCAN+rVV10": 150.4, "r²SCAN": 144.6, "HSE06": 151.0, "methods_agree_on_the_sign": "yes among these, but the wurtzite phase isn't kept in PBEsol and LDA"}}, "lowest_of_these": {"r²SCAN+rVV10": "rock salt", "r²SCAN": "wurtzite", "HSE06": "wurtzite"}, "changes": {"from": "AlN with Sc on 33.3% of the cation sites, stress-free", "the layered hexagonal (held flat) phase's energy over the wurtzite phase's, in meV per formula unit": {"r²SCAN+rVV10": -63.5, "r²SCAN": -66.5, "HSE06": -62.8, "methods_agree_on_the_sign": "yes among these, but the wurtzite phase isn't kept in PBEsol and LDA"}, "the rock salt phase's energy over the wurtzite phase's, in meV per formula unit": {"r²SCAN+rVV10": -104.7, "r²SCAN": -106.1, "HSE06": -90.3, "methods_agree_on_the_sign": "yes among these, but the wurtzite phase isn't kept in PBEsol and LDA"}, "the zinc blende phase's energy over the wurtzite phase's, in meV per formula unit": {"r²SCAN+rVV10": 46.8, "r²SCAN": 42.5, "HSE06": 44.1, "methods_agree_on_the_sign": "yes among these, but the wurtzite phase isn't kept in PBEsol and LDA"}, "the wurtzite phase's gap, in eV": {"r²SCAN+rVV10": -1.25, "r²SCAN": -1.27, "HSE06": -1.31, "methods_agree_on_the_sign": "yes among these, but the wurtzite phase isn't kept in PBEsol and LDA"}, "the wurtzite phase's last filled and first empty levels, in eV": {"HSE06": [0.83, -0.48]}}, "phases": {"wurtzite": {"search": "PET-MAD relaxed 219 starts, of which 137 kept this phase, and r²SCAN+rVV10 refined 4.", "r²SCAN+rVV10": {"a_A": 3.345, "c_A": 4.781, "c_over_a": 1.43, "mean_u": 0.4238, "least_and_most_buckling_of_a_column_A": [0.01, 0.51], "volume_per_cation_site_A3": 23.16, "by_element": {"Al": {"coordination": 4.0, "bond_A": 1.905, "bader_charge_e": 2.5}, "Sc": {"coordination": 4.2, "bond_A": 2.094, "bader_charge_e": 1.89}, "Ti": {"coordination": 4.0, "bond_A": 1.949, "bader_charge_e": 2.04}, "N": {"coordination": 3.7, "bond_A": 1.956, "bader_charge_e": -2.13}}}, "r²SCAN": {"a_A": 3.343, "c_A": 4.818}, "gap_eV": {"r²SCAN+rVV10": 2.45, "r²SCAN": 2.48, "HSE06": 3.27}, "lowest_sites_found": [{"what": "cation vacancy", "bonded_sites": ["N", "N", "N", "N"], "nearest_dopant_A": 3.1, "nearest_vacancy_A": 3.1}, {"what": "cation vacancy", "bonded_sites": ["N", "N", "N", "N"], "nearest_dopant_A": 3.1, "nearest_vacancy_A": 3.1}]}, "layered hexagonal (held flat)": {"r²SCAN+rVV10": {"a_A": 3.467, "c_A": 4.286, "c_over_a": 1.236, "mean_u": 0.5, "least_and_most_buckling_of_a_column_A": [0.0, 0.0], "volume_per_cation_site_A3": 22.3, "by_element": {"Al": {"coordination": 4.5, "bond_A": 1.975, "bader_charge_e": 2.51}, "Sc": {"coordination": 4.8, "bond_A": 2.112, "bader_charge_e": 1.88}, "Ti": {"coordination": 4.5, "bond_A": 1.981, "bader_charge_e": 2.04}, "N": {"coordination": 4.4, "bond_A": 2.016, "bader_charge_e": -2.14}}}, "r²SCAN": {"a_A": 3.472, "c_A": 4.293}, "PBEsol": {"a_A": 3.469, "c_A": 4.27}, "LDA": {"a_A": 3.442, "c_A": 4.231}, "gap_eV": {"r²SCAN+rVV10": 1.45, "r²SCAN": 1.47, "PBEsol": 1.11, "LDA": 1.06, "HSE06": 2.27}, "last_filled_and_first_empty_levels'_shifts_from_the_wurtzite_phase_eV": {"HSE06": [0.55, -0.46]}}, "rock salt": {"search": "PET-MAD relaxed 171 starts, of which 171 kept this phase, and r²SCAN+rVV10 refined 7.", "r²SCAN+rVV10": {"a_A": 4.241, "volume_per_cation_site_A3": 19.07, "by_element": {"Al": {"coordination": 5.7, "bond_A": 2.063, "bader_charge_e": 2.52}, "Sc": {"coordination": 5.9, "bond_A": 2.17, "bader_charge_e": 1.89}, "Ti": {"coordination": 5.5, "bond_A": 2.061, "bader_charge_e": 2.07}, "N": {"coordination": 5.5, "bond_A": 2.096, "bader_charge_e": -2.15}}}, "r²SCAN": {"a_A": 4.248}, "PBEsol": {"a_A": 4.235}, "LDA": {"a_A": 4.2}, "gap_eV": {"r²SCAN+rVV10": 0.53, "r²SCAN": 0.56, "PBEsol": 0.17, "LDA": 0.11, "HSE06": 1.19}, "last_filled_and_first_empty_levels'_shifts_from_the_wurtzite_phase_eV": {"HSE06": [0.43, -1.65]}, "lowest_sites_found": [{"what": "cation vacancy", "bonded_sites": ["N", "N", "N", "N", "N", "N"], "nearest_dopant_A": 3.0, "nearest_vacancy_A": 5.2}, {"what": "cation vacancy", "bonded_sites": ["N", "N", "N", "N", "N", "N"], "nearest_dopant_A": 3.0, "nearest_vacancy_A": 5.2}]}, "zinc blende": {"search": "PET-MAD relaxed 171 starts, of which 171 kept this phase, and r²SCAN+rVV10 refined 8.", "r²SCAN+rVV10": {"a_A": 4.574, "volume_per_cation_site_A3": 23.92, "by_element": {"Al": {"coordination": 4.0, "bond_A": 1.909, "bader_charge_e": 2.48}, "Sc": {"coordination": 3.9, "bond_A": 2.078, "bader_charge_e": 1.87}, "Ti": {"coordination": 3.9, "bond_A": 1.914, "bader_charge_e": 2.0}, "N": {"coordination": 3.6, "bond_A": 1.952, "bader_charge_e": -2.12}}}, "r²SCAN": {"a_A": 4.581}, "PBEsol": {"a_A": 4.572}, "LDA": {"a_A": 4.535}, "gap_eV": {"r²SCAN+rVV10": 1.65, "r²SCAN": 1.67, "PBEsol": 1.35, "LDA": 1.34, "HSE06": 2.34}, "last_filled_and_first_empty_levels'_shifts_from_the_wurtzite_phase_eV": {"HSE06": [0.21, -0.72]}, "lowest_sites_found": [{"what": "cation vacancy", "bonded_sites": ["N", "N", "N", "N"], "nearest_dopant_A": 3.2, "nearest_vacancy_A": 5.6}, {"what": "cation vacancy", "bonded_sites": ["N", "N", "N", "N"], "nearest_dopant_A": 3.2, "nearest_vacancy_A": 5.6}]}}, "r²SCAN+rVV10_structure_of_the_wurtzite_phase": {"cell_A": [[10.034, 0.0, 0.0], [0.0, 11.586, 0.0], [0.0, 0.0, 9.562]], "fractional_positions": {"Al": "0.9992 0.0111 0.0082; 0.1677 0.2407 0.0121; 0.9935 0.1598 0.2550; 0.9933 0.0057 0.5068; 0.9948 0.1633 0.7601; 0.1561 0.9253 0.2587; 0.1628 0.9277 0.7559; 0.3383 0.1651 0.2656; 0.5065 0.4077 0.2666; 0.5143 0.2465 0.5051; 0.3392 0.4976 0.0157; 0.4978 0.7484 0.0028; 0.5113 0.9203 0.2606; 0.5086 0.7504 0.5073; 0.5050 0.9119 0.7511; 0.8343 0.2471 0.0069; 0.6698 0.1621 0.2593; 0.6698 0.9996 0.5114; 0.8266 0.2390 0.5095; 0.6749 0.1629 0.7570; 0.8331 0.9255 0.2594; 0.6694 0.5025 0.5110; 0.6673 0.6742 0.7554; 0.8378 0.9265 0.7485", "Sc": "0.1618 0.4093 0.2405; 0.9941 0.4967 0.9792; 0.1605 0.7569 0.9708; 0.1479 0.7539 0.5131; 0.3345 0.9988 0.0028; 0.5021 0.2521 0.9992; 0.3376 0.9907 0.4892; 0.3362 0.1637 0.7349; 0.5033 0.4181 0.7326; 0.3324 0.6776 0.2412; 0.3292 0.4983 0.4811; 0.3356 0.6682 0.7426; 0.6704 0.9987 0.9926; 0.8366 0.4125 0.2759; 0.8363 0.7594 0.9715; 0.6674 0.6695 0.2369", "Ti": "0.1583 0.2446 0.4922; 0.1644 0.4060 0.7516; 0.9932 0.6772 0.2282; 0.8374 0.4113 0.7187; 0.6628 0.4949 0.9955; 0.8266 0.7541 0.5096", "N": "0.9947 0.0032 0.2059; 0.1662 0.2269 0.2146; 0.9857 0.1639 0.4518; 0.1640 0.3964 0.4564; 0.0000 0.0070 0.7023; 0.1493 0.2435 0.6970; 0.0011 0.1737 0.9583; 0.1849 0.4040 0.9695; 0.9950 0.5053 0.2048; 0.1569 0.7672 0.2128; 0.9748 0.6849 0.4374; 0.1482 0.9294 0.4549; 0.0017 0.4754 0.7508; 0.1746 0.7696 0.7314; 0.9961 0.6669 0.0051; 0.1535 0.9370 0.9545; 0.3386 0.0010 0.2327; 0.5023 0.2458 0.2219; 0.3421 0.1753 0.4707; 0.5148 0.4103 0.4689; 0.3388 0.9889 0.7111; 0.5201 0.2428 0.7063; 0.3259 0.1710 0.9541; 0.4959 0.4264 0.9528; 0.3484 0.4917 0.2224; 0.5025 0.7678 0.1993; 0.3406 0.6799 0.4686; 0.5228 0.9083 0.4576; 0.3195 0.4906 0.6988; 0.5138 0.7541 0.7041; 0.3416 0.6571 0.9750; 0.5008 0.9020 0.9468; 0.6687 0.0034 0.2120; 0.8335 0.2383 0.2058; 0.6677 0.1591 0.4579; 0.8110 0.3996 0.4925; 0.6673 0.0025 0.7122; 0.8357 0.2360 0.7064; 0.6782 0.1716 0.9528; 0.8133 0.4028 0.9445; 0.6583 0.4869 0.1984; 0.8306 0.7710 0.2015; 0.6635 0.6610 0.4580; 0.8325 0.9260 0.4604; 0.6766 0.5162 0.7099; 0.8142 0.7672 0.7129; 0.6559 0.6615 0.9616; 0.8509 0.9343 0.9438"}}, "notes_on_the_results": {"doubts": ["In PBEsol, the wurtzite phase flattened into the non-polar layered structure. It ended with a mean buckling of 0.0 Å, 24 columns flat, and its atoms 0.14 Å rms sideways from their sites.", "In LDA, the wurtzite phase flattened into the non-polar layered structure. It ended with a mean buckling of 0.0 Å, 24 columns flat, and its atoms 0.14 Å rms sideways from their sites."]}, "run_times": ["one phase's search with PET-MAD, and its r²SCAN+rVV10 relaxations in our DFT code, 6 runs (94 atoms): 513 to 2,485 s each on 4 vCPUs (AMD EPYC).", "one route's r²SCAN+rVV10 relaxations and elastic bands in our DFT code, with starts and steps from PET-MAD (94 atoms): 861 s on 4 vCPUs (AMD EPYC).", "r²SCAN+rVV10 single points in our DFT code, with a search for lower electronic states and Bader charges (94 atoms): 315 s on 16 vCPUs (AMD EPYC).", "the phases, bands and saddle relaxed again in r²SCAN, in our DFT code, with steps from PET-MAD (94 atoms): 1,020 s on 8 vCPUs (AMD EPYC).", "r²SCAN single points in our DFT code, with a search for lower electronic states (94 atoms): 348 s on 16 vCPUs (AMD EPYC).", "the phases, bands and saddle relaxed again in PBEsol, in our DFT code, with steps from PET-MAD (94 atoms): 139 s on 8 vCPUs (AMD EPYC).", "PBEsol single points in our DFT code, with a search for lower electronic states (94 atoms): 98 s on 16 vCPUs (AMD EPYC).", "the phases, bands and saddle relaxed again in LDA, in our DFT code, with steps from PET-MAD (94 atoms): 363 s on 8 vCPUs (AMD EPYC).", "LDA single points in our DFT code, with a search for lower electronic states (94 atoms): 58 s on 16 vCPUs (AMD EPYC).", "HSE06 single points in our DFT code, with a search for lower electronic states (94 atoms): 53 s on one H200."]}